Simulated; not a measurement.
{"formula": "Na4Ga3Si3O12Cl", "space_group": "P-43n", "property": "piezoelectric response", "method": {"name": "r²SCAN, from the Berry phases and stresses of strained cells, the Born charges and the vibrations at Γ, at 0 K", "program": "dft", "known_error": "In our tests of r²SCAN on three crystals like wurtzite, d₃₃ was 2 to 20% from the measured one, and a soft crystal's coefficients, or those whose electrons' and atoms' parts largely cancel, can be much further off."}, "notes": ["The coefficients are the independent ones of one domain, in Voigt's notation, with x along a and y in the plane of a and b. e is for a held strain, and d for a free crystal. Both change sign in the inverted crystal.", "The remaining notes are on the crystal's structure and ground state.", "The gap in r²SCAN is typically 20 to 30% too narrow, by our tests."], "structure": {"cell": {"a": 8.942}, "sites": [["Na", "8e", 0.1731, 0.1731, 0.1731], ["Ga", "6c", 0.25, 0.5, 0], ["Si", "6d", 0.25, 0, 0.5], ["O", "24i", 0.0738, 0.3663, 0.6507], ["Cl", "2a", 0, 0, 0]], "relaxed_in": "r²SCAN", "starting_structure": "a calculated one from the Materials Project"}, "values": {"largest_longitudinal_e_C_per_m2": 0.23, "largest_longitudinal_d_pC_per_N": 3.8, "largest_shear_d_pC_per_N": 6.6, "size_of_hydrostatic_d_pC_per_N": 0.0, "largest_longitudinal_g_mV_m_per_N": 80.7, "largest_thickness_coupling_k2_percent": 1.1, "largest_shear_thickness_coupling_k2_percent": 2.7, "largest_clamped_film_e31f_C_per_m2": 0.21, "largest_harvesting_figure_GPa": 0.95, "e_C_per_m2": {"e14": 0.2}, "d_pC_per_N": {"d14": 6.6}, "elastic_constants_GPa": {"C11": 85.6, "C12": 47.6, "C44": 30.0}}, "ground_state": {"method": "r²SCAN", "program": "dft", "energy_above_hull_meV_per_atom": 0, "magnetic_order": "none"}, "notes_on_the_results": {"notes": ["The longitudinal e is largest in size along [111], at +0.23 C/m². Of that, −0.20 comes from the electrons with the atoms held, and +0.43 from the atoms' shifts.", "A plate's most nearly longitudinal thickness vibration has a coupling k² of up to 1.1%, with the plate's normal along [111]. Along it, the static permittivity with the cell held is 5.2, and the stiffness against stretching is 100 GPa. A shear thickness vibration's k² is up to 2.7%, with the normal along [110]. Its motion is along (x, y, z) = (0.00, 0.00, 1.00), with an e of 0.20 C/m² in size and a stiffness at zero field of 30.0 GPa. The static permittivity along that normal is 5.2.", "In a film that its substrate holds in the plane, the transverse coefficient e₃₁,f, which is the charge on its faces for a stretch in the plane, is up to 0.21 C/m² in size, with the film's normal along (x, y, z) = (0.53, 0.53, 0.66). With that normal, e₃₁,f is −0.21 C/m² for a stretch along (x, y, z) = (0.71, −0.71, 0.00), against −0.18 for one across that. Of the −0.21, +0.18 comes from the electrons with the atoms held, and −0.39 from the atoms' shifts. The harvesting figure e₃₁,f²/ε is up to 0.95 GPa, with the normal along (x, y, z) = (0.53, 0.53, 0.66), where the film's relative permittivity is 5.2.", "In size, the largest longitudinal d is 3.8 pC/N, along [111]. The largest voltage coefficient g of a plate with electrodes on its faces, which is d over the free crystal's permittivity, both along its normal, is 80.7 mV m/N, along [111]. The largest shear coefficient of any cut is 6.6 pC/N in size, with the field along [001], and the shear in the plane normal to the field. The crystal isn't polar, so an equal pressure on all sides gives no polarisation."]}, "run_times": {"this_property": ["r²SCAN DFPT Γ-point phonons, permittivity and Born charges with their ground state (46 atoms, 3×3×3 k-mesh, further k-points of its own for the field's response): 1.8 min on 16 vCPUs (AMD EPYC).", "r²SCAN single point with Berry-phase polarisation (46 atoms, 3×3×3 k-mesh): 36 s on 4 vCPUs (Intel Xeon).", "r²SCAN single point with Berry-phase polarisation, 2 runs (46 atoms, 3×3×3 k-mesh): 15 to 16 s each on 16 vCPUs (Intel Xeon).", "Together these used 39 vCPU-minutes."]}}